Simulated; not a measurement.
{"formula": "CuMnCrO4", "space_group": "Imma", "property": "relaxed structure and formation energy", "method": {"name": "r²SCAN+U (U = 1.7 eV on Mn and 1 eV on Cr)", "program": "dft", "known_error": "On oxides and halides with a U in our tests, it missed measured formation enthalpies by 0.03 eV per atom and volumes by 1% on average. Its competing phases and elements may have used any of our builds. Put on one zero, their energies agreed within 0.13 meV per atom in nine of ten, but about one magnetic run in fifty ended in another state."}, "notes": ["A learned potential took the relaxation's first steps, and DFT finished it. No distortion of lower symmetry was looked for, except any that an order of spins or orbitals brings, so the crystal may be unstable against one.", "The hull is built from a list of measured and predicted phases of these elements, in the same method. Most of those were relaxed by a learned potential and then loosely by DFT, which in a few left the potential's cell as it was.", "The energies of the metals with a U, and of O₂, F₂ and Cl₂, each have a shift that is fitted to measured formation enthalpies.", "A label such as O1 counts that element's sites, in the structure's order.", "The formation energy is relative to fcc Cu, Mn's fitted energy, Cr's fitted energy and O₂'s fitted energy.", "Our list of phases has no other structure of this formula, so none was compared.", "r²SCAN binds monovalent Cu in oxides too weakly against divalent Cu and the metal, by about 0.1 eV for each Cu atom in our test against measurement. So it makes Cu₂O unstable against CuO and Cu, though the real one is stable.", "r²SCAN+U can choose the wrong magnetic order, or give one to a crystal that really has none."], "caution": "Some of these results are doubtful; see the notes after them.", "values": {"formation_energy_eV_per_atom": -1.806, "energy_above_hull_meV_per_atom": 14, "band_gap_eV": 0.0, "states_at_fermi_level_per_eV_per_atom": 0.09, "unenhanced_sommerfeld_coefficient_mJ_per_K2_per_mol_of_atoms": 0.21, "density_g_per_cm3": 5.4, "volume_Å3_per_atom": 10.3, "magnetic_order": "ferrimagnetic", "kind_of_order_is_decided_in_this_method": true, "net_moment_μB_per_formula_unit": 6.0, "dimensions_of_bonding": 3, "is_polar": false, "nearest_neighbours_Å": {"Mn–O": 1.94, "Cu–O": 1.97, "Cr–O": 1.99}, "neighbours": {"Cu": "4 O (2 at 1.97 and 2 at 2.00 Å) [CuO₄ tetrahedron]", "Mn": "6 O (2 at 1.94 and 4 at 1.98 Å) [MnO₆ octahedron, angles 84 to 96°]", "Cr": "6 O at 1.99 Å [CrO₆ octahedron, angles 83 to 97°]", "O1": "1 Mn at 1.94 Å, 2 Cr at 1.99 Å and 1 Cu at 2.00 Å", "O2": "1 Cu at 1.97 Å, 2 Mn at 1.98 Å and 1 Cr at 1.99 Å"}, "shortest_distances_of_other_pairs_Å": {"Mn–Cr": 2.94, "Cr–Cr": 2.95, "Mn–Mn": 2.96, "Cu–Mn": 3.44, "Cu–Cr": 3.44, "Cu–Cu": 3.6}, "lowest_mixture_of_other_formulas": [{"formula": "Mn3CrO6", "space_group": "Ia-3", "share_of_atoms": 0.476, "formation_energy_eV_per_atom": -2.129, "structure_is_from": "our own calculations"}, {"formula": "CuO", "space_group": "C2/c", "share_of_atoms": 0.286, "formation_energy_eV_per_atom": -0.845, "structure_is_from": "the Materials Project"}, {"formula": "Cr2O3", "space_group": "R-3c", "share_of_atoms": 0.238, "formation_energy_eV_per_atom": -2.375, "structure_is_from": "the Materials Project"}], "energy_above_that_mixture_meV_per_atom": 14}, "structure": {"cell": {"a": 5.896, "b": 5.911, "c": 8.274}, "sites": [["Cu", "4e", 0, 0.25, 0.6252], ["Mn", "4a", 0, 0, 0], ["Cr", "4c", 0.25, 0.25, 0.25], ["O", "8h", 0, 0.0258, 0.234], ["O", "8i", 0.2241, 0.25, 0.01]], "relaxed_in": "r²SCAN+U (U = 1.7 eV on Mn and 1 eV on Cr)", "before_relaxation": {"source": "a calculated one from the Alexandria database", "space_group": "Imma", "cell": {"a": 5.982, "b": 6.025, "c": 8.402}, "sites": [["Cu", "4e", 0, 0.25, 0.6255], ["Mn", "4a", 0, 0, 0], ["Cr", "4c", 0.25, 0.25, 0.25], ["O", "8h", 0, 0.0251, 0.2353], ["O", "8i", 0.2266, 0.25, 0.0097]]}}, "notes_on_the_results": {"notes": ["The states at the Fermi level are averaged over about 0.1 eV. Its bands overlap so little that this average may be what gives it most of them, so they and the Sommerfeld coefficient are only rough.", "Through its 4 O, Cu shares corners with 6 Mn and 6 Cr. Through its 6 O, Mn shares edges with 2 Mn and 4 Cr, and corners with 6 Cu. Through its 6 O, Cr shares edges with 4 Mn and 2 Cr, and corners with 6 Cu.", "Occupations of the d shells' natural orbitals, out of 1 for each spin, with U = 1 eV on Cr and 1.7 eV on Mn: Mn, majority 1.00 × 2, 0.99, 0.70, 0.61 and minority 0.25, 0.23, 0.09, 0.08, 0.07; Cr, majority 0.98, 0.97 × 2, 0.33 × 2 and minority 0.24 × 2, 0.10, 0.08 × 2.", "The electrons with a U may settle in several states, and this is the lowest that a search found in this cell.", "It has no gap, as the valence and conduction bands overlap, by at least 0.11 eV.", "The crystal comes out as a metal with its U, which suits insulators: a U favours moments, and an order of charges or orbitals that would open a gap can be missed."]}, "run_times": {"relaxation_and_ground_state": ["The learned potential PET-OMat, first guess at the structure, which DFT may not use (14 atoms): 7 s on 4 vCPUs (AMD EPYC).", "r²SCAN+U single point, 3 runs (14 atoms, spin-polarised): from 33 s (4×4×4 k-mesh) to 48 s (5×5×5 k-mesh, light settings) on 4 vCPUs (Intel Xeon), summing to 2.1 min.", "r²SCAN+U search for the lowest filling of the orbitals, 2 runs (14 atoms, 16 k-points, spin-polarised, light settings): 10 to 18 s each on 4 vCPUs (Intel Xeon).", "r²SCAN+U single point, 12 runs (14 atoms, spin-polarised): from 8 s (48 k-points, light settings) to 23 s (5×5×5 k-mesh, light settings) on 4 vCPUs (Intel Xeon), summing to 2.7 min.", "r²SCAN+U single point, 7 runs (spin-polarised): from 8 s to 24 s (both of those: 28 atoms, 64 k-points, light settings) on 16 vCPUs, summing to 1.7 min.", "r²SCAN+U relaxation, 2 runs (spin-polarised): 12 s (14 atoms, 300 k-points, 6 steps) and 29 s (28 atoms, 150 k-points, 5 steps) on 16 vCPUs (AMD EPYC).", "r²SCAN+U single point with band energies, 5 runs (14 atoms, 576 k-points, spin-polarised): from 10 s (bands at 14 k-points) to 57 s (bands at 384 k-points) on 16 vCPUs, summing to 2.6 min.", "Together these used 1.7 vCPU-hours."]}}